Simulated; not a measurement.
{"material": "amorphous SiO₂/largely crystalline HfO₂ with an oxide layer of 75% Dy and 25% Sm", "family": "dipole layers between amorphous silica and largely crystalline hafnia", "design": {"dopant": "Dy", "codopant": "Sm", "share": 25}, "added_cations_1e14_per_cm2": {"Dy": 5.44, "Sm": 1.81}, "method": "Learned potentials made this structure. NEP89 quenched the two films, and PET-MAD relaxed them, and then, with every mass set to 25 u, melted the middle of the stack at 5000 K, held it at 3200 K for 4.5 ps, cooled it to 1400 K in 9 ps and then to 100 K, and relaxed it. r²SCAN in our DFT code at 500 eV (PAW, Γ point, dipole correction) then relaxed it for up to 12 steps, towards 0.12 eV/Å. Atoms tagged 0 stayed where the potentials put them, and those tagged 2 moved as one body. The undoped stacks' and crystalline oxides' values were calculated beforehand in our DFT code, with the same PAW files. A threshold shift is the vacuum step of a blank, which is the same stack with a layer of HfO₂, less this stack's. The learned potential is poor for open 4f shells, so it melted Y in place of Dy, and only the DFT relaxation tells the two apart. There Dy is trivalent, with its 4f electrons held in the core, so their levels are left out of the gap. The learned potential is poor for open 4f shells, so it melted Y in place of Sm, and only the DFT relaxation tells the two apart. There Sm is trivalent, with its 4f electrons held in the core, so their levels are left out of the gap.", "check_against_measurements": "This method missed its check: for six elements, differences between mean shifts were 0.32 V off, where 0.25 was allowed and predicting no change gives 0.44. That supports a large change's direction, and not its size. The other quantities are unchecked. Measured with Dy alone, in other stacks: about −0.25 V from a 1 nm cap, of which an unknown share reached the interface (Van Elshocht et al., Journal of Vacuum Science and Technology B 27, 209, 2009). No measured shift was compared for Sm.", "limits": "There is no silicon channel, gate metal or fixed charge, and the layer was put at the interface by hand. The potentials have no explicit long-range electrostatics. PET-MAD's energies favour large dipoles more than r²SCAN's do, so it probably exaggerates differences between layers. The slab's free faces can set its gap. The melt's height is fixed by an assumed volume for each oxide, which the added thickness mostly repeats.", "note": "This is one small glass. Its step scatters from glass to glass by 0.6 to 1.2 V, depending on the layer, so only the mean of many is a prediction. A state's shares are as our DFT code divides it among the atoms, and another division would give other shares.", "caution": "Some of these results are doubtful; see the notes after them.", "zero_of_the_shifts": "The blank only adds HfO₂ to HfO₂, which should shift nothing, yet its vacuum step lies 0.26 ± 0.05 V from that of the stack with no layer, for an unknown cause. So the zero of these shifts is unsure by about that much, and those from the blank were mostly more negative than the measured ones.", "threshold_shift_of_all_cells_V": {"mean": -0.396, "standard_error": 0.062, "cells": 128, "mean_from_the_stack_with_no_layer": -0.131}, "r2SCAN": {"vacuum_step_hafnia_less_silica_eV": -1.712, "slab_gap_eV": 3.79, "highest_filled_state_shares": {"Si": 0.02, "O": 0.96, "Hf": 0.01, "Dy": 0.01, "Sm": 0.0}, "lowest_empty_state_shares": {"Si": 0.0, "O": 0.39, "Hf": 0.61, "Dy": 0.0, "Sm": 0.0}, "threshold_shift_V": 0.471, "largest_force_left_eV_per_angstrom": 0.086, "dopants": {"Dy": {"effective_coordination_number": 5.08, "oxygen_bond_angstrom": 2.24, "share_of_its_oxygens_on_Si": 0.46, "share_of_its_oxygens_on_Hf": 0.54}, "Sm": {"effective_coordination_number": 5.16, "oxygen_bond_angstrom": 2.327, "share_of_its_oxygens_on_Si": 0.75, "share_of_its_oxygens_on_Hf": 0.25}}, "Si_O_Si_bridges": 40, "oxygens_on_one_Si": 16, "O_O_bonds": 0}, "structure_from_the_learned_potentials": {"cell_angstrom": [10.5, 10.5, 29.0], "elements": "Si Si O O O O Si Si O Si Si Si O O Si O O O O O Si Si Si O Si Si O O Si Si O Si O O O O O Si Si O O O O O O O O O O O Si O Si O O O Si O O O Si O O O O O O O O Si Si O O O O O Hf Hf Hf O O O Hf O O O O O Hf O Hf O Hf O O O O Hf O O Hf O Hf Hf Hf O O Hf Hf O Hf O O O O O Hf O O O O O Hf Hf Hf O Hf O Hf O O O O O O Hf O O O O O Hf O Hf O Dy O O O Dy O O Dy Dy O O O Dy Sm O O Sm Dy O", "tags": "11101110100010000010101010011111000100001110011001001010010111100110010111211111121212222121212112221222111211222212111221212112221111222222112111111111111111111111", "positions_angstrom": [[0.178, 0.158, 10.959], [8.385, 0.892, 9.122], [1.587, 5.645, 9.287], [2.651, 1.291, 7.07], [3.71, 9.078, 11.015], [10.29, 1.065, 14.17], [4.146, 9.528, 12.506], [8.625, 1.405, 5.96], [7.027, 7.72, 14.037], [2.862, 2.906, 7.0], [1.826, 6.92, 8.353], [10.411, 3.842, 5.911], [4.672, 6.023, 12.7], [6.499, 3.457, 7.234], [7.624, 4.631, 7.278], [4.256, 3.054, 6.079], [7.015, 5.874, 6.454], [8.949, 10.359, 5.538], [5.77, 9.671, 12.6], [7.37, 8.236, 5.412], [9.809, 10.043, 13.758], [3.783, 0.12, 7.107], [2.623, 4.489, 9.7], [3.461, 9.398, 6.076], [6.809, 9.309, 13.828], [7.291, 8.768, 8.618], [8.755, 1.414, 7.604], [5.649, 2.33, 14.818], [9.955, 2.641, 14.258], [7.605, 5.919, 10.155], [0.257, 1.653, 11.498], [3.603, 6.714, 13.696], [2.096, 7.242, 5.207], [6.136, 8.044, 7.728], [7.091, 1.838, 5.474], [2.723, 3.656, 14.347], [9.135, 4.276, 6.823], [0.604, 6.722, 5.694], [6.324, 7.329, 6.265], [3.176, 3.6, 8.459], [1.718, 3.608, 10.686], [10.45, 9.702, 12.272], [8.346, 2.204, 10.031], [7.843, 4.937, 8.842], [9.776, 2.42, 5.329], [7.502, 7.548, 9.789], [1.781, 8.251, 9.254], [1.421, 3.504, 6.494], [3.222, 7.095, 7.53], [9.539, 10.414, 9.805], [3.409, 7.758, 6.052], [8.639, 8.682, 7.659], [7.077, 3.083, 14.971], [4.869, 7.239, 5.543], [3.455, 0.421, 13.044], [10.0, 7.893, 5.429], [8.78, 8.806, 6.011], [1.685, 0.022, 10.302], [7.026, 10.352, 8.866], [0.201, 3.564, 13.082], [4.812, 4.942, 11.489], [8.763, 5.549, 11.255], [4.37, 3.471, 11.929], [5.224, 0.85, 6.883], [3.758, 9.966, 8.568], [3.87, 5.351, 10.24], [6.333, 5.319, 11.008], [0.204, 5.249, 5.074], [0.657, 6.54, 7.312], [2.756, 9.452, 9.756], [5.748, 2.313, 6.362], [8.182, 10.108, 13.56], [3.504, 4.448, 17.893], [6.163, 2.544, 20.206], [7.881, 2.542, 23.921], [3.61, 2.39, 19.574], [7.477, 5.832, 18.447], [4.75, 4.315, 19.69], [4.812, 7.702, 19.727], [3.646, 7.485, 18.001], [3.783, 9.609, 19.619], [2.631, 6.047, 23.914], [10.121, 7.916, 19.739], [10.323, 2.545, 23.864], [0.992, 9.521, 20.203], [7.883, 6.041, 23.916], [2.625, 9.546, 23.918], [10.277, 7.798, 21.907], [9.028, 7.794, 23.493], [10.206, 9.028, 14.92], [6.441, 9.542, 22.393], [0.598, 2.551, 20.27], [9.029, 0.791, 23.496], [0.967, 6.105, 20.189], [7.554, 4.289, 22.104], [6.301, 7.848, 18.261], [8.683, 1.013, 18.685], [3.775, 0.793, 23.494], [5.027, 0.792, 21.909], [7.556, 0.79, 22.107], [2.235, 2.636, 18.088], [5.028, 7.791, 21.907], [3.775, 7.795, 23.491], [3.777, 4.294, 23.495], [10.345, 0.686, 19.804], [6.212, 9.528, 20.305], [8.938, 9.559, 20.271], [1.192, 6.047, 22.387], [7.597, 9.658, 18.786], [6.131, 5.995, 20.19], [6.441, 6.041, 22.392], [7.555, 7.793, 22.105], [5.027, 4.292, 21.91], [10.278, 0.793, 21.908], [8.987, 8.469, 18.026], [10.324, 6.046, 23.861], [1.046, 4.951, 14.621], [9.804, 5.984, 14.41], [3.379, 2.123, 16.604], [2.305, 7.797, 22.099], [2.306, 0.796, 22.102], [8.159, 6.209, 16.736], [6.44, 2.539, 22.394], [7.286, 2.478, 18.297], [1.189, 9.546, 22.388], [8.974, 6.226, 19.754], [4.889, 0.761, 19.847], [10.319, 9.546, 23.863], [1.192, 2.545, 22.39], [2.63, 2.546, 23.919], [8.539, 3.922, 18.912], [8.343, 2.934, 13.929], [3.78, 8.349, 13.597], [4.158, 6.329, 15.206], [5.066, 9.542, 23.861], [9.028, 4.29, 23.491], [5.072, 2.542, 23.867], [5.074, 6.046, 23.867], [7.876, 9.542, 23.926], [2.306, 4.295, 22.104], [3.619, 5.976, 19.969], [10.212, 4.449, 19.84], [10.278, 4.291, 21.905], [2.171, 6.023, 18.305], [1.417, 5.937, 16.342], [4.273, 0.697, 15.154], [1.205, 0.882, 18.253], [6.58, 4.624, 14.83], [0.985, 4.247, 18.335], [2.452, 2.517, 12.454], [6.124, 0.675, 18.25], [3.594, 9.596, 16.386], [9.97, 7.332, 16.2], [4.364, 4.098, 15.672], [7.636, 2.612, 16.407], [6.045, 9.792, 15.206], [2.108, 6.244, 13.456], [7.891, 5.842, 13.503], [9.882, 3.512, 10.884], [0.908, 7.715, 18.134], [0.071, 3.321, 15.57], [5.073, 8.037, 16.225], [2.293, 9.423, 18.037], [6.078, 4.278, 18.122]]}, "structure_after_r2SCAN": {"cell_angstrom": [10.5, 10.5, 29.0], "elements": "Si Si O O O O Si Si O Si Si Si O O Si O O O O O Si Si Si O Si Si O O Si Si O Si O O O O O Si Si O O O O O O O O O O O Si O Si O O O Si O O O Si O O O O O O O O Si Si O O O O O Hf Hf Hf O O O Hf O O O O O Hf O Hf O Hf O O O O Hf O O Hf O Hf Hf Hf O O Hf Hf O Hf O O O O O Hf O O O O O Hf Hf Hf O Hf O Hf O O O O O O Hf O O O O O Hf O Hf O Dy O O O Dy O O Dy Dy O O O Dy Sm O O Sm Dy O", "tags": "11101110100010000010101010011111000100001110011001001010010111100110010111211111121212222121212112221222111211222212111221212112221111222222112111111111111111111111", "positions_angstrom": [[0.204, 0.236, 10.9], [8.355, 0.91, 9.117], [1.618, 5.656, 9.302], [2.651, 1.291, 7.07], [3.645, 9.084, 10.995], [10.239, 1.192, 14.085], [4.103, 9.627, 12.438], [8.625, 1.405, 5.96], [6.915, 7.883, 13.93], [2.862, 2.906, 7.0], [1.826, 6.92, 8.353], [10.411, 3.842, 5.911], [4.571, 6.199, 12.54], [6.499, 3.457, 7.234], [7.624, 4.631, 7.278], [4.256, 3.054, 6.079], [7.015, 5.874, 6.454], [8.949, 10.359, 5.538], [5.72, 9.825, 12.492], [7.37, 8.236, 5.412], [9.795, 10.168, 13.656], [3.783, 0.12, 7.107], [2.696, 4.527, 9.679], [3.461, 9.398, 6.076], [6.782, 9.481, 13.699], [7.291, 8.768, 8.618], [8.755, 1.414, 7.604], [5.565, 2.468, 14.678], [9.891, 2.767, 14.156], [7.628, 5.968, 10.126], [0.31, 1.731, 11.429], [3.486, 6.832, 13.554], [2.096, 7.242, 5.207], [6.136, 8.044, 7.728], [7.091, 1.838, 5.474], [2.618, 3.874, 14.224], [9.135, 4.276, 6.823], [0.604, 6.722, 5.694], [6.324, 7.329, 6.265], [3.176, 3.6, 8.459], [1.818, 3.676, 10.697], [10.498, 9.788, 12.219], [8.271, 2.231, 10.004], [7.843, 4.937, 8.842], [9.776, 2.42, 5.329], [7.495, 7.582, 9.791], [1.75, 8.261, 9.232], [1.421, 3.504, 6.494], [3.222, 7.095, 7.53], [9.541, 10.473, 9.784], [3.409, 7.758, 6.052], [8.639, 8.682, 7.659], [6.989, 3.232, 14.785], [4.869, 7.239, 5.543], [3.406, 0.516, 12.961], [10.0, 7.893, 5.429], [8.78, 8.806, 6.011], [1.679, 0.077, 10.202], [7.026, 10.352, 8.866], [0.126, 3.684, 12.976], [4.832, 5.024, 11.449], [8.813, 5.67, 11.194], [4.404, 3.574, 11.938], [5.224, 0.85, 6.883], [3.758, 9.966, 8.568], [3.994, 5.373, 10.112], [6.396, 5.405, 11.079], [0.204, 5.249, 5.074], [0.657, 6.54, 7.312], [2.723, 9.466, 9.718], [5.748, 2.313, 6.362], [8.179, 10.207, 13.38], [3.228, 4.6, 17.655], [5.86, 2.725, 19.972], [7.581, 2.715, 23.679], [3.308, 2.55, 19.305], [7.186, 5.985, 18.248], [4.449, 4.458, 19.449], [4.532, 7.878, 19.497], [3.418, 7.618, 17.787], [3.498, 9.779, 19.35], [2.331, 6.22, 23.673], [9.873, 8.118, 19.496], [10.022, 2.718, 23.622], [0.732, 9.698, 19.972], [7.583, 6.214, 23.674], [2.324, 9.719, 23.677], [9.976, 7.971, 21.666], [8.727, 7.967, 23.252], [10.166, 9.176, 14.846], [6.14, 9.715, 22.152], [0.316, 2.722, 20.032], [8.728, 0.964, 23.254], [0.692, 6.285, 19.967], [7.253, 4.462, 21.863], [6.097, 8.021, 18.136], [8.415, 1.216, 18.516], [3.474, 0.966, 23.252], [4.726, 0.965, 21.668], [7.256, 0.963, 21.866], [1.958, 2.804, 17.767], [4.727, 7.964, 21.665], [3.474, 7.968, 23.249], [3.477, 4.467, 23.254], [10.106, 0.866, 19.554], [5.922, 9.74, 20.077], [8.66, 9.722, 20.064], [0.891, 6.22, 22.146], [7.349, 9.853, 18.577], [5.853, 6.138, 19.951], [6.141, 6.214, 22.151], [7.254, 7.966, 21.864], [4.726, 4.466, 21.669], [9.978, 0.966, 21.666], [8.779, 8.739, 17.778], [10.023, 6.219, 23.619], [0.914, 5.15, 14.427], [9.628, 6.112, 14.26], [3.218, 2.238, 16.396], [2.004, 7.971, 21.858], [2.006, 0.97, 21.861], [7.764, 6.489, 16.523], [6.14, 2.712, 22.152], [7.025, 2.649, 18.099], [0.888, 9.72, 22.147], [8.739, 6.426, 19.445], [4.592, 0.93, 19.597], [10.018, 9.72, 23.622], [0.891, 2.719, 22.149], [2.329, 2.719, 23.678], [8.235, 4.112, 18.748], [8.28, 3.014, 13.797], [3.776, 8.465, 13.565], [3.997, 6.378, 15.047], [4.765, 9.715, 23.62], [8.728, 4.464, 23.25], [4.771, 2.715, 23.626], [4.773, 6.219, 23.625], [7.576, 9.716, 23.685], [2.005, 4.468, 21.863], [3.345, 6.123, 19.766], [9.947, 4.629, 19.602], [9.977, 4.465, 21.664], [1.918, 6.196, 18.091], [1.183, 6.136, 16.14], [4.241, 0.811, 15.047], [0.963, 1.043, 18.003], [6.473, 4.756, 14.585], [0.718, 4.427, 18.114], [2.45, 2.609, 12.438], [5.852, 0.87, 18.006], [3.551, 9.715, 16.228], [9.72, 7.471, 16.037], [4.276, 4.215, 15.552], [7.53, 2.837, 16.251], [6.073, 9.998, 15.086], [1.977, 6.442, 13.26], [7.74, 6.002, 13.302], [9.896, 3.616, 10.72], [0.672, 7.889, 17.906], [0.027, 3.455, 15.462], [5.082, 8.103, 15.989], [2.071, 9.58, 17.711], [5.779, 4.429, 17.848]]}, "notes_on_the_results": {"known_limit": "Where our DFT code holds a lanthanide's 4f shell in the core, it uses pslibrary's PAW files with an added f projector. That projector was set by agreement with VASP, so a repeat in VASP isn't wholly independent. "}, "run_times": ["melt and quench of 2 cells with the learned potential PET-MAD, 64 runs (164 atoms): 2,102 to 5,793 s each on 4 vCPUs (AMD EPYC, Intel Xeon).", "r²SCAN relaxation in our DFT code, 128 runs (164 atoms): 162 to 1,256 s each on 16 vCPUs (AMD EPYC, Intel Xeon).", "HSE06 single point in our DFT code, 4 runs (164 atoms): 432 to 1,277 s each on 16 vCPUs (AMD EPYC, Intel Xeon)."]}